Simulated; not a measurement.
{"formula": "Na2SrThS4", "space_group": "P2/m", "property": "refractive index and optical absorption", "method": {"name": "r²SCAN+rVV10 by independent particles, moved to HSE06's gap, without excitons, local fields, phonons or spin–orbit coupling", "program": "dft", "known_error": "In our tests on 54 crystals with direct gaps over 1.2 eV, it missed the refractive index measured below the gap by 3% on average, while Abbe numbers were about a quarter too high, and absorption near the edge was often only half the measured."}, "notes": ["The onsets share the error of HSE06's gap. In our tests on 150 semiconductors to which it gave 1 to 4 eV, HSE06 missed the measured gap by 0.3 eV on average, and was up to about 1 eV too narrow in ionic ones.", "The remaining notes are on the crystal's structure and ground state.", "The gap in r²SCAN+rVV10 is typically 20 to 30% too narrow, by our tests."], "caution": "Some of these results are doubtful; see the notes after them.", "structure": {"cell": {"a": 6.973, "b": 4.183, "c": 7.245, "beta": 109.84}, "sites": [["Na", "1a", 0, 0, 0], ["Na", "1f", 0, 0.5, 0.5], ["Sr", "1e", 0.5, 0.5, 0], ["Th", "1g", 0.5, 0, 0.5], ["S", "2m", 0.2617, 0, 0.7349], ["S", "2n", 0.2628, 0.5, 0.2692]], "relaxed_in": "r²SCAN+rVV10", "starting_structure": "a calculated one from the Alexandria database"}, "values": {"refractive_index_at_long_wavelengths": 2.17, "electronic_permittivity": 4.72, "refractive_index_at_589_nm": 2.27, "refractive_index_at_589_nm_by_polarisation": {"at 40° from a": 2.19, "along b": 2.3, "at 20° from c": 2.32}, "birefringence_at_long_wavelengths": 0.111, "birefringence_at_589_nm": 0.13, "abbe_number": 16, "onset_of_direct_absorption_at_1_per_μm_eV": 3.83, "onset_above_band_gap_eV": 0.62, "onset_of_direct_absorption_at_10_per_μm_eV": 4.15, "direct_absorption_at_589_nm_per_μm": 0, "efficiency_of_an_ideal_solar_cell_0.5_μm_thick_by_direct_absorption_percent": 0.9}, "ground_state": {"method": "r²SCAN+rVV10", "program": "dft", "energy_above_hull_meV_per_atom": 26, "magnetic_order": "none"}, "notes_on_the_results": {"notes": ["Every transition is moved up by 0.49 eV, which makes the least direct gap 3.25 eV, as in HSE06. The band gap in HSE06 is 3.20 eV, and without phonons nothing is absorbed between the two.", "The transition across r²SCAN+rVV10's least direct gap, at Γ, is weak: its Kane energy 2|p|²/m is 0.14 eV, as a mean over polarisations. The first transition at that point whose mean Kane energy is 1 eV or more lies 0.87 eV higher.", "Direct absorption that is under 1 per μm, but can still matter in a thick piece, begins at the least direct gap of 3.25 eV.", "Some polarisation reaches 1 per μm at 3.31 eV, but from 3.53 to 3.76 eV none does, and only at 4.02 eV do they all. The first polarisation lies at 50° from a and the last at 27° from c, 87° apart. In between, the strongest absorption falls back to 0.86 per μm, at 3.66 eV.", "Up to 10 eV, the mean ε₂, smoothed by 0.1 eV, has peaks of 5.9 at 4.5 eV, 6.7 at 5.4 eV and 5.9 at 8.3 eV.", "A weaker band lies below the main absorption, and the onset at 1 per μm may be either's."]}, "run_times": {"this_property": ["HSE06 single point with band energies (8 atoms, 48 k-points, bands at 6 k-points): 13 s on 16 vCPUs (Intel Xeon).", "r²SCAN+rVV10 single point with independent-particle optics (8 atoms, 96 k-points, 48-point k-mesh for the optics, 86 bands, k·p interpolation between the k-points): 47 s on 4 vCPUs (Intel Xeon).", "r²SCAN+rVV10 single point with independent-particle optics (8 atoms, 96 k-points, 1 k-point for the optics, 34 empty bands): 31 s on 4 vCPUs (Intel Xeon).", "Together these used 8.7 vCPU-minutes."]}}